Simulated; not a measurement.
{"formula": "Ag2BiAuCl6", "space_group": "P1", "property": "orbital make-up of the electronic states", "method": {"name": "r²SCAN+rVV10, with Löwdin's projections of the states", "program": "our DFT code", "known_error": "In our tests on 61 crystals, our DFT code and VASP agreed within 0.05 eV on a centre and 1 point on a share nine times in ten, but another choice of orbitals often changes a share by 10 to 60% of itself, and typically moves a centre by 0.1 eV, or by 0.3 for an early metal's d and 0.7 for a metal's p."}, "notes": ["Our DFT code projects the states on free atoms' orbitals, made orthogonal by Löwdin's method, and our own script averages over energy, so counts and shares are approximate.", "A shell's centre is the mean energy of the middle 80% of its filled states, over all its element's atoms, and its marks are the means around their 10% and 90% points. Its count includes its share of the bonds, so a formally empty shell has one too.", "Energies are from the valence-band top, and states are counted down to −12 eV, or −17 for Bi 6s, Bi 6p and Cl 3p. A shell may have gaps between its marks, so its centre is a mean and needn't be a level. Weight in a distant band can pull a mark far out, and the centre too.", "The shares of the highest filled and the lowest empty state are means over any states that are degenerate with them. Those within 0.3 eV can differ, since a flatter band nearby can outweigh that state.", "The rest of the states lies in shells that aren't named, such as most elements' outer s, or in no orbital, as between the atoms. At the lowest empty state it is so large that the named shells are a poor description. Most metals' empty p shells aren't projected on, so their neighbours' counts and shares take in part of that weight.", "These states are calculated without spin–orbit coupling, which would split Au 5d and Bi 6p.", "The remaining notes are on the crystal's structure and ground state.", "r²SCAN+rVV10 puts Cu's and Ag's filled d levels too high, so such a compound's gap is typically 1 to 2 eV too narrow, and can close.", "With spin–orbit coupling a gap in r²SCAN+rVV10 is usually too narrow, so it needn't be nearer the real one than the gap without."], "caution": "The crystal's structure or ground state is in some doubt; see the notes after the results.", "structure": {"cell": {"a": 6.761, "b": 7.157, "c": 7.021, "alpha": 105.54, "beta": 116.04, "gamma": 104.48}, "sites": [["Ag", "1a", 0, 0, 0], ["Ag", "1a", 0.2844, 0.5848, 0.8992], ["Bi", "1a", 0.959, 0.5077, 0.2731], ["Au", "1a", 0.4627, 0.0032, 0.2731], ["Cl", "1a", -0.0546, 0.2979, 0.8751], ["Cl", "1a", 0.1716, 0.2883, 0.4658], ["Cl", "1a", 0.4225, 0.8197, 0.4865], ["Cl", "1a", 0.4977, 0.1837, 0.0546], ["Cl", "1a", 0.7294, 0.7312, 0.0602], ["Cl", "1a", 0.9376, 0.6859, 0.6438]], "relaxed_in": "r²SCAN+rVV10", "starting_structure": "a calculated one from the Alexandria database"}, "values": {"filled_shells": {"Ag 4d": {"electrons_per_atom": 9.9, "centre_eV": -2.11, "lower_mark_eV": -3.7, "upper_mark_eV": -0.7}, "Bi 6s": {"electrons_per_atom": 2.0, "centre_eV": -9.75, "lower_mark_eV": -13.6, "upper_mark_eV": -2.3}, "Bi 6p": {"electrons_per_atom": 1.8, "centre_eV": null, "lower_mark_eV": null, "upper_mark_eV": -2.1}, "Au 5d": {"electrons_per_atom": 9.6, "centre_eV": -2.55, "lower_mark_eV": -4.7, "upper_mark_eV": -1.0}, "Cl 3p": {"electrons_per_atom": 5.5, "centre_eV": -2.88, "lower_mark_eV": -4.8, "upper_mark_eV": -0.9}}, "shares_within_0.3_eV_of_the_valence_band_top_percent": {"Cl 3p": 45, "Ag 4d": 39, "Au 5d": 9, "Bi 6s": 1, "Bi 6p": 1, "the rest": 4}, "shares_within_0.3_eV_of_the_conduction_band_bottom_percent": {"Bi 6p": 34, "Cl 3p": 21, "Au 5d": 5, "Ag 4d": 1, "the rest": 38}, "shares_of_the_highest_filled_state_percent": {"Cl 3p": 47, "Ag 4d": 38, "Au 5d": 10, "Bi 6s": 1, "the rest": 4}, "shares_of_the_lowest_empty_state_percent": {"Bi 6p": 28, "Cl 3p": 16, "Au 5d": 5, "Ag 4d": 1, "Bi 6s": 1, "the rest": 49}}, "ground_state": {"method": "r²SCAN+rVV10", "program": "our DFT code", "energy_above_hull_meV_per_atom": 55, "magnetic_order": "none"}, "notes_on_the_results": {"notes": ["Part of Bi 6p lies far down, among the s bands, which pull its lower mark down to −15.1 eV, and can pull its centre too, which comes out at −5.50 eV, so neither is given as a value.", "The remaining notes are on the crystal's structure and ground state.", "The crystal's relaxation moved far from the starting structure."]}, "run_times": {"this_property": ["Our DFT code, r²SCAN+rVV10 single point with density of states (10 atoms, 100 k-points, 900-point k-mesh for the density of states): 1.9 min on 16 vCPUs (Intel Xeon)."]}}